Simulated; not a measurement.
{"step": "TiCl4* → TiCl3* + Cl*", "covered_by": "Cl*, 14 in the cell, or 10.0 a nm²", "face": "Al₃Ti(110)", "about": "Part of a network of reactions for the thermal atomic layer deposition of Al3Ti on itself. The slab was cut from the crystal at rev-vdW-DF2's lattice (a = 3.833, c = 8.610 Å), and is 8.1 Å thick, with its lowest 57% of atoms held and Al outermost. In rev-vdW-DF2 it had the lowest surface energy of 23 endings of 9 low-index faces that aren't polar, each in its smallest cell, at chemical potentials midway between those of the film's equilibria with its two neighbouring solids. In rev-vdW-DF2's tests of this slab with Cl, CO and an adatom, a finer k-mesh than the energies' moved an energy of adsorption by up to 0.03 eV (1.9%), a wider cell (where the site was the same) by 0.007 eV (0.5%), and more held layers by 0.07 eV (4.5%), where the percentages are of those energies' mean size.", "method": "Plane-wave PAW DFT in our DFT code. rev-vdW-DF2 made the structures and vibrations, from starts that learned potentials proposed, and r²SCAN+rVV10, optB88-vdW and RPBE are single points on those structures. optB88-vdW is close kin to rev-vdW-DF2, so their agreement shows little. RPBE has no dispersion, so it binds large fragments too weakly, to the slab and to each other. A star marks what is adsorbed. Energies are electronic, with no zero-point energy unless they say so. PET-MAD ran with D3 dispersion. The slab is Al66Ti18, with its lowest 48 atoms held, in a cell of 1.40 nm² by 30 Å, with a dipole correction. Its k-mesh is 2×2 shifted for structures and 3×3 shifted for energies, which are extrapolated from a Gaussian smearing of 0.2 eV. Each energy had a search for lower electronic states. rev-vdW-DF2's also tested for a magnet, and the other methods have spin only where it found one. In a bond or a structure the slab's atoms are marked (s) and the layer's (l), and z is from the slab's highest atom under the layer alone. Atoms count as bonded within 1.22 times the sum of their covalent radii plus 0.1 Å, and hollows of different stacking aren't told apart. Wavenumbers are with the slab held still, so by the reduced mass the stretch of a bond to one of its atoms is too low, by up to about half where that atom is much the lighter. The layer is held still too, so the stretch of a heavy atom's bond to one of its light atoms can be several times too low. The layer's copies are spectators, and whatever the equation names is added to them. Every structure has that same count, which stay whole on the slab but are arranged anew, and its energy is taken against the layer alone, as its own search arranged it, which needn't be the lowest way. What is added can squeeze the spectators into the rest of a small cell, which can cost more than on a wide face at this coverage. Only a metal atom that is added, bare or in a complex, may bond to spectators, and not if one of its ligands is their like. Any other bond to one counts as another species, and so as another step. Whether such a layer would form, or last at a process's temperature, isn't tested here. Each reactant and product is at its lowest found, in a cell of its own with the whole layer. But TiCl4* was sought by landing the free molecule, so a lower form may lie behind a barrier. A path may pass through such a form, and the values still count from the given one.", "the_layer_alone_in_rev-vdW-DF2": {"copies_by_their_bonds": {"Cl to 2 Al": 10, "Cl to 2 Al and 1 Ti": 4}, "it_rebuilds_the_face": "It moves atoms of the slab by up to about 1.5 Å."}, "search": "The learned potential PET-MAD began 36 scans and 80 guesses with the bonds half made, tried tops in 64 further arrangements of the spectators, and refined the lowest.", "known_errors": ["Against 15 barriers of small molecules on Ru, Rh, Ir and NiAl, derived from measurements (three are those of functionals that match molecular beams, one of them RPBE), the mean absolute error was 0.41 eV (46% of the mean size) in rev-vdW-DF2, 0.50 (55%) in r²SCAN+rVV10, 0.35 (39%) in optB88-vdW and 0.16 (18%) in RPBE. On average rev-vdW-DF2 put the 7 from the gas 0.56 eV (77%) too low, the 5 splittings on the surface 0.29 eV (31%) too low and the 3 recombinations 0.28 eV (22%) too high. In rev-vdW-DF2, 29 differences between them of over 0.2 eV (0.87 on average) were 58% off, and 86% had the right sign. So rev-vdW-DF2 missed our pass mark (0.2 eV and 25%, with differences under 50% off and 85% right in sign). RPBE met it. Trends between faces are barely tested. No measured case had a halogen, a precursor or a large ligand, or was on Mo or a silicide.", "In all 26 whole reactions that were checked against tabulated enthalpies (of metal halides, carbonyls and RuO₄), all four methods put the way from the gaseous precursor to the film too far uphill, by a mean 1.6 to 1.9 eV a molecule (47% to 57% of the mean size). Their spread doesn't show this error, and how it's shared among the steps is unknown.", "That check is of clean faces. Among spectators only two values were checked, water's binding among O on Ru and CO's barrier to burning among O on Rh (with 0.44 of a layer, against the measured 0.5), and the mean absolute error was 0.18 eV (20% of the mean size) in rev-vdW-DF2, 0.33 (37%) in r²SCAN+rVV10, 0.18 (21%) in optB88-vdW and 0.27 (30%) in RPBE. These are too few for a pass.", "A lower arrangement may exist. A fragment that is no step's reactant has seldom had such a start.", "Of 161 random states and tops on covered faces, a search twice as long from another seed found one lower by over 0.1 eV for 29 (18%), by 1.12 eV at most, and only a higher one for 25. It found one for 1 of the 2 that had none.", "In 14 random cases with no spin in the narrower cells, VASP's r²SCAN+rVV10 gave the saddles' heights over their two ends within 0.008 eV of this program's on average (1.0% of their mean size), and 0.04 eV at worst."], "outcome": "Its barrier is unknown, which doesn't show that the step is slow. The search with the potential found no path from these reactants to these products. That may mean that the layer leaves it no room or reacts with it, or only that the search failed.", "notes": ["TiCl4* is bound differently on the clean face (Ti to 4 Al and 1 Ti; Cl to 1 Al (×4)), so the two faces' values are of unlike states."], "doubts": ["Some of these results are doubtful; see the notes after them."], "notes_on_the_results": {"doubts": ["TiCl4*, with the layer, moves an atom of the slab by about 1.53 Å, so it doesn't simply lie on the face as that was cut.", "In rev-vdW-DF2 1 of 5 starts of TiCl4* didn't stay as they were. The lowest of those moved an atom of the surface by 2.7 Å, 0.03 eV below the given state, which may be short-lived."]}, "run_times": ["a search for a fragment's layers with the learned potential PET-MAD (108 atoms): 3,457 s on 16 vCPUs (AMD EPYC).", "anneals by molecular dynamics, and relaxations with a learned potential, and not DFT (98 atoms): 117 s on one shared H100.", "relaxations with a learned potential, and not DFT (98 atoms): 2 s on one shared H100.", "rev-vdW-DF2 relaxation of a slab in our DFT code, 2 runs (98 atoms): 88 to 114 s each on 16 vCPUs (AMD EPYC).", "rev-vdW-DF2 single point on a slab in our DFT code, with a search for lower electronic states (98 atoms): 217 s on 16 vCPUs (AMD EPYC).", "a search for a fragment's poses with the learned potential PET-MAD (89 atoms): 658 s on 16 vCPUs (AMD EPYC).", "a search for a step's saddles with the learned potential PET-MAD, 2 runs (89 to 103 atoms): 764 to 1,278 s each on 16 vCPUs (AMD EPYC, Intel Xeon).", "a search for a fragment's poses among spectators with the learned potential PET-MAD (103 atoms): 949 s on 16 vCPUs (AMD EPYC)."]}